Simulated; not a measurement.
{"formula": "Y3Pt12Sn", "space_group": "P4/mmm", "property": "optical response and colour of a metal", "method": {"name": "r²SCAN", "program": "dft", "known_error": "In our tests on 21 metals, its reflectance near 633 nm missed the measured one by 4 percentage points in the median, but by 19 to 28 in copper, TiN and AuAl₂, and in an earlier test by 38 in VN."}, "notes": ["The spectrum is that of independent particles, without local fields or spin–orbit coupling. The free electrons' damping isn't calculated, but taken as 0.1 eV. The transitions between bands are smeared by 0.1 eV, and their lifetimes, which would smooth peaks and dips, are left out.", "A reflectance is a flat surface's at normal incidence, and the colour is that of its mirror reflection in daylight. They and ε are means over polarisations. The film is free-standing and has that mean ε, and the sunlight is AM1.5G. The sphere is far smaller than the wavelength, and a value for a range is a mean over photon energy.", "The lowest plasmon is taken as the first energy at which ε₁ rises through zero with an ε₂ under 2, or under 5 if that zero is sharp. The strongest peak of energy loss can lie far higher. Over 8 eV ε₁ often grazes zero, so the plasmon can be many eV wide, and another zero could have counted. Its energy hasn't been tested against measurement."], "values": {"unscreened_plasma_energy_of_free_electrons_eV": 3.51, "least_unscreened_plasma_energy_over_polarisations_eV": 2.85, "polarisation_of_plasmon_and_onset": "across c", "lowest_plasmon_eV": 12.91, "interband_onset_eV": null, "reflectance_percent": {"450 nm": 65, "550 nm": 57, "633 nm": 52, "650 nm": 52}, "permittivity_at_633_nm": {"ε1": 15, "ε2": 25}, "interband_ε2": {"0.5 eV": 57, "0.75 eV": 35, "1 eV": 29, "1.25 eV": 23, "1.5 eV": 23, "2 eV": 26, "3 eV": 17, "5 eV": 9.8}, "colour_CIELAB": {"L*": 80, "a*": -1, "b*": -6, "C*": 6}, "sunlight_absorbed_by_an_opaque_piece_percent": 43, "daylight_through_a_10_nm_film_percent": 14, "width_of_hyperbolic_range_eV": 0.0, "absorption_of_a_small_sphere_in_water_um2_per_um3": {"400 to 700 nm": 9.4, "700 to 1350 nm": 4.6}, "mean_interband_ε2_from_800_to_2500_nm": 31}, "structure": {"cell": {"a": 4.086, "c": 16.265}, "sites": [["Y", "1a", 0, 0, 0], ["Y", "2g", 0, 0, 0.2514], ["Pt", "1c", 0.5, 0.5, 0], ["Pt", "1d", 0.5, 0.5, 0.5], ["Pt", "2h", 0.5, 0.5, 0.2541], ["Pt", "4i", 0, 0.5, 0.1264], ["Pt", "4i", 0, 0.5, 0.3798], ["Sn", "1b", 0, 0, 0.5]], "relaxed_in": "r²SCAN", "starting_structure": "a calculated one from the Alexandria database"}, "ground_state": {"method": "r²SCAN", "program": "dft", "energy_above_hull_meV_per_atom": 1, "magnetic_order": "none"}, "notes_on_the_results": {"notes": ["The free electrons' plasma energy is 3.51 eV (3.8 across c and 2.9 along c). The plasmon is given for light polarised across c, where the crystal conducts best. That polarisation's ε₁ first rises through zero at 0.87 eV, but with an ε₂ of 28 that is too damped to count as a plasmon. The lowest zero that is sharp, or has little loss, is the plasmon at 12.91 eV.", "Up to 8 eV, the mean ε₂ of the transitions between bands has a local peak of 33 at 2.5 eV. For light polarised across c, the ε₂ of the transitions between bands is already over 1 at 0.3 eV, the lowest energy that is looked at, so no onset is given. A clear window, in which it stays under 1 just above the plasmon, is looked for only where the plasmon lies under 5 eV.", "The absorption of a small sphere of it in water has no strong, clear peak between 0.5 and 5 eV, but rises to 52 μm² per μm³ by 5 eV. The sphere's plasmon needs ε₁ near −3.5 and a small ε₂.", "From 0.88 eV to 1.25 eV, ε₁ is negative for one polarisation and positive for another, and that is the widest of several such stretches. But to count as hyperbolic it has to be larger in size than ε₂ in both, and no such range is 0.05 eV wide. Within that stretch it comes nearest at 1.16 eV, where ε is 6.2 + 25i across c and −1.7 + 32i along c."]}, "run_times": {"this_property": ["r²SCAN single point with independent-particle optics (16 atoms, 256 k-points, 128-point k-mesh for the optics, 290 bands, k·p interpolation between the k-points): 3.9 min on 4 vCPUs (AMD EPYC)."]}}